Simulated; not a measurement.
{"formula": "Sc4In", "space_group": "I4/mmm", "property": "optical response and colour of a metal", "method": {"name": "r²SCAN", "program": "dft", "known_error": "In our tests on 21 metals, its reflectance near 633 nm missed the measured one by 4 percentage points in the median, but by 19 to 28 in copper, TiN and AuAl₂, and in an earlier test by 38 in VN."}, "notes": ["The spectrum is that of independent particles, without local fields or spin–orbit coupling. The free electrons' damping isn't calculated, but taken as 0.1 eV. The transitions between bands are smeared by 0.1 eV, and their lifetimes, which would smooth peaks and dips, are left out.", "A reflectance is a flat surface's at normal incidence, and the colour is that of its mirror reflection in daylight. They and ε are means over polarisations. The film is free-standing and has that mean ε, and the sunlight is AM1.5G. The sphere is far smaller than the wavelength, and a value for a range is a mean over photon energy. The dip is the lowest clear local minimum from 390 to 750 nm, and its place is only rough.", "These are the figures of the magnetic order that is given, and can change much with that order. The plasma energy and colour can be far off if the moments are false.", "The lowest plasmon is taken as the first energy at which ε₁ rises through zero with an ε₂ under 2, or under 5 if that zero is sharp. The strongest peak of energy loss can lie far higher. Over 8 eV ε₁ often grazes zero, so the plasmon can be many eV wide, and another zero could have counted. Its energy hasn't been tested against measurement.", "The remaining notes are on the crystal's structure and ground state.", "r²SCAN can give a metal moments that are too large, or that the real one lacks, and can choose the wrong order."], "structure": {"cell": {"a": 3.36, "c": 21.488}, "sites": [["Sc", "4e", 0, 0, 0.1957], ["Sc", "4e", 0, 0, 0.4079], ["In", "2a", 0, 0, 0]], "relaxed_in": "r²SCAN", "starting_structure": "a calculated one from the Alexandria database"}, "values": {"unscreened_plasma_energy_of_free_electrons_eV": 2.52, "least_unscreened_plasma_energy_over_polarisations_eV": 1.05, "polarisation_of_plasmon_and_onset": "across c", "lowest_plasmon_eV": 12.85, "interband_onset_eV": null, "reflectance_percent": {"450 nm": 49, "550 nm": 47, "633 nm": 45, "650 nm": 45}, "permittivity_at_633_nm": {"ε1": 1.8, "ε2": 14}, "dip_in_reflectance": {"wavelength_nm": 410, "reflectance_percent": 42}, "interband_ε2": {"0.5 eV": 68, "0.75 eV": 42, "1 eV": 28, "1.25 eV": 22, "1.5 eV": 19, "2 eV": 14, "3 eV": 9.9, "5 eV": 5.1}, "colour_CIELAB": {"L*": 74, "a*": 1, "b*": -1, "C*": 1}, "sunlight_absorbed_by_an_opaque_piece_percent": 47, "daylight_through_a_10_nm_film_percent": 32, "width_of_hyperbolic_range_eV": 0.0, "absorption_of_a_small_sphere_in_water_um2_per_um3": {"400 to 700 nm": 19, "700 to 1350 nm": 7.1}, "mean_interband_ε2_from_800_to_2500_nm": 33}, "ground_state": {"method": "r²SCAN", "program": "dft", "energy_above_hull_meV_per_atom": 97, "magnetic_order": "antiferromagnetic"}, "notes_on_the_results": {"notes": ["The free electrons' plasma energy is 2.52 eV (3.0 across c and 1.1 along c). The plasmon is given for light polarised across c, where the crystal conducts best. That polarisation's ε₁ first rises through zero at 1.89 eV, but with an ε₂ of 12 that is too damped to count as a plasmon. The lowest zero that is sharp, or has little loss, is the plasmon at 12.85 eV.", "Up to 8 eV, the mean ε₂ of the transitions between bands has a local peak of 6.4 at 5.8 eV. For light polarised across c, the ε₂ of the transitions between bands is already over 1 at 0.3 eV, the lowest energy that is looked at, so no onset is given. A clear window, in which it stays under 1 just above the plasmon, is looked for only where the plasmon lies under 5 eV.", "The absorption of a small sphere of it in water has no strong, clear peak between 0.5 and 5 eV, but rises to 85 μm² per μm³ by 5 eV. The sphere's plasmon needs ε₁ near −3.5 and a small ε₂.", "From 0.3 eV, the lowest energy that is looked at, to 0.78 eV, ε₁ is negative for one polarisation and positive for another, and that is the widest of several such stretches. But to count as hyperbolic it has to be larger in size than ε₂ in both, and no such range is 0.05 eV wide. Within that stretch it comes nearest at 0.30 eV, where ε is −37 + 102i across c and 54 + 73i along c."]}, "run_times": {"this_property": ["r²SCAN single point with independent-particle optics (10 atoms, 512 k-points, 128-point k-mesh for the optics, 167 bands, k·p interpolation between the k-points, spin-polarised): 70 s on 16 vCPUs (Intel Xeon)."]}}